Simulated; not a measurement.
{"formula": "BaZnAlSi2", "space_group": "I-4m2", "property": "electric field gradients and quadrupole couplings", "method": {"name": "r²SCAN", "program": "dft", "known_error": "In our tests on 74 crystals, 83 quadrupole couplings of various elements lay typically 10% from the measured ones, and within 25% four times in five, though small ones can be far off."}, "notes": ["The gradients are for atoms at rest. Vzz is the tensor's principal value of largest size. A coupling is the size of eQVzz/h, for the isotope's tabulated quadrupole moment Q (Stone, IAEA, INDC(NDS)-0833, 2021)."], "caution": "Some of these results are doubtful; see the notes after them.", "structure": {"cell": {"a": 4.534, "c": 10.179}, "sites": [["Ba", "2a", 0, 0, 0], ["Zn", "2c", 0, 0.5, 0.25], ["Al", "2d", 0, 0.5, 0.75], ["Si", "4e", 0, 0, 0.3762]], "relaxed_in": "r²SCAN", "starting_structure": "a calculated one from the Alexandria database"}, "values": {"sites": {"Ba": {"Vzz_1e21_V_per_m2": 4.75, "asymmetry": 0.0, "isotope": "137Ba", "quadrupole_coupling_size_MHz": 27.1, "highest_NQR_line_MHz": 13.6}, "Zn": {"Vzz_1e21_V_per_m2": -1.09, "asymmetry": 0.0, "isotope": "67Zn", "quadrupole_coupling_size_MHz": 3.21, "highest_NQR_line_MHz": 0.964}, "Al": {"Vzz_1e21_V_per_m2": -1.58, "asymmetry": 0.0, "Vzz_axis": "along c", "isotope": "27Al", "quadrupole_coupling_size_MHz": 5.61, "highest_NQR_line_MHz": 1.68}, "Si": {"Vzz_1e21_V_per_m2": 2.61, "asymmetry": 0.16}}}, "ground_state": {"method": "r²SCAN", "program": "dft", "energy_above_hull_meV_per_atom": 73, "magnetic_order": "none"}, "notes_on_the_results": {"notes": ["By Löwdin's projections, Al's p orbital along the axis of Vzz holds 0.71 electrons, and the two across it 0.67 each on average. These counts move charge from anions to cations, so they compare only between sites with like neighbours, and to about 0.03 electron. In our tests an imbalance of under 0.2 electron followed the gradient poorly.", "At Ba, Zn and Si, a coarser mesh of k-points may change the gradient by up to a quarter, or by 0.04 × 10²¹ V/m² where it is small."]}, "run_times": {"this_property": ["r²SCAN single point with electric field gradients, 2 runs (5 atoms): 22 s (2,025 k-points) and 34 s (3,888 k-points) on 4 vCPUs (AMD EPYC).", "r²SCAN single point (5 atoms, 864 k-points): 15 s on 4 vCPUs (AMD EPYC).", "Together these used 4.7 vCPU-minutes."]}}